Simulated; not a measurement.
{"formula": "C20H12N2O2", "space_group": "P-1", "property": "effective masses", "method": {"name": "r²SCAN+rVV10 without spin–orbit coupling or phonons, as the bare bands' conductivity masses, averaged over each edge's carriers at 300 K", "program": "The DFT code and BoltzTraP2 26.3.1"}, "notes": ["A carrier's mass is the harmonic mean over directions.", "The distance to the next band is the least at one k-point, among the states within 0.1 eV of the edge.", "Values are capped at 50 mₑ. A heavier mass is only rough, and the interpolation's noise can make it far too light.", "Coordinates of k are in the reciprocal axes of the conventional cell."], "caution": "Some of these results are doubtful; see the notes after them.", "values": {"electron_mass_mₑ": 3.6, "electron_masses_by_direction_mₑ": {"at 13° from [1−10]": 2.0, "at 17° from [110]": 3.2, "normal to the ab plane": "over 50"}, "electron_density_of_states_mass_mₑ": 3.3, "effective_density_of_conduction_states_at_300_K_per_cm3": 1.5e+20, "conduction_bottom_at": "zone-boundary point k = (0, 0.5, −0.5)", "distance_to_the_next_conduction_band_eV": 1.13, "hole_mass_mₑ": 8.3, "hole_masses_by_direction_mₑ": {"at 17° from the normal to the ab plane": 3.4, "at 10° from the normal to the bc plane": 29, "at 17° from b": 35}, "hole_density_of_states_mass_mₑ": 14, "effective_density_of_valence_states_at_300_K_per_cm3": 1.3e+21, "valence_top_at": "zone-boundary point k = (0.5, 0, −0.5)", "distance_to_the_next_valence_band_eV": 0.56}, "structure": {"cell": {"a": 3.734, "b": 6.387, "c": 14.621, "alpha": 101.7, "beta": 97.39, "gamma": 100.35}, "sites": [["C", "2i", 0.0203, 0.1747, 0.0773], ["C", "2i", 0.0382, 0.3565, 0.1579], ["C", "2i", 0.1355, 0.5363, 0.6839], ["C", "2i", 0.1241, 0.6999, 0.7631], ["C", "2i", 0.1367, 0.0428, 0.9192], ["C", "2i", 0.1525, 0.214, 0.9964], ["C", "2i", 0.2822, 0.5879, 0.6078], ["C", "2i", 0.2715, 0.9205, 0.7642], ["C", "2i", 0.4191, 0.8083, 0.6085], ["C", "2i", 0.4159, 0.9727, 0.6853], ["H", "2i", -0.0278, 0.6319, 0.3145], ["H", "2i", 0.2897, 0.4602, 0.5472], ["H", "2i", 0.2631, 0.381, 0.9939], ["H", "2i", 0.4082, 0.2375, 0.8423], ["H", "2i", 0.4734, 0.8569, 0.3123], ["H", "2i", 0.4655, 0.1503, 0.4516], ["O", "2i", 0.1823, 0.5483, 0.1582], ["N", "2i", 0.2716, 0.0826, 0.8404]], "relaxed_in": "r²SCAN+rVV10", "starting_structure": "a measured one from the Crystallography Open Database"}, "ground_state": {"method": "r²SCAN+rVV10", "program": "dft", "energy_above_hull_meV_per_atom": 168, "magnetic_order": "none"}, "notes_on_the_results": {"notes": ["Electrons, whose edge lies at the zone-boundary point k = (0, 0.5, −0.5): 1.96 mₑ at 13° from [1−10], 3.18 at 17° from [110] and 100 normal to the ab plane, with a harmonic mean of 3.59. Their density-of-states mass, with all bands and valleys, is 3.27 mₑ. At the edge's own wavevector, the next band lies 1.28 eV higher. Among the states within 0.1 eV of the edge, that vertical distance falls to about 1.13 eV.", "HSE06 puts the valence top at zone-boundary point k = (0.5, −0.5, 0), so the holes' masses may differ from these.", "The remaining notes are on the crystal's structure and ground state.", "In our tests on crystals of molecules, so narrow a gap in r²SCAN+rVV10 was typically 25 to 40% narrower than HSE06's, which may itself be too narrow."], "on_the_method": {"known_error": "We have no test on crystals of molecules or on bands as narrow as its electrons' and holes', whose masses depend strongly on the functional, and whose real carriers often hop as small polarons."}}, "run_times": {"this_property": ["r²SCAN+rVV10 single point with band energies, 4 runs (36 atoms, 32 k-points): from 15 s (bands at 100 k-points) to 21 s (bands at 320 k-points) on 16 vCPUs (AMD EPYC), summing to 76 s.", "BoltzTraP2, band interpolation and Boltzmann transport (36 atoms, 2 bands, 370 irreducible k-points): 4 s on 4 vCPUs (AMD EPYC).", "Together these used 21 vCPU-minutes."]}}